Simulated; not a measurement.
{"formula": "NbMoB2", "space_group": "Pmc2_1", "property": "relaxed structure and formation energy", "method": {"name": "r²SCAN", "program": "dft", "known_error": "On alloys and other crystals with few anions or none in our tests, it missed measured formation enthalpies by 0.05 eV per atom and volumes by 1.5% on average. Its competing phases and elements may have used any of our builds. Put on one zero, their energies agreed within 0.13 meV per atom in nine of ten, but about one magnetic run in fifty ended in another state."}, "notes": ["A learned potential took the relaxation's first steps, and DFT finished it. No distortion of lower symmetry was looked for, except any that an order of spins or orbitals brings, so the crystal may be unstable against one.", "The hull is built from a list of measured and predicted phases of these elements, in the same method. Most of those were relaxed by a learned potential and then loosely by DFT, which in a few left the potential's cell as it was.", "In our tests the cohesive energies of 22 transition metals missed by 0.4 eV per atom on average, and a compound carries its elements' errors in proportion.", "The states at the Fermi level are averaged over about 0.1 eV.", "A label such as B1 counts that element's sites, in the structure's order.", "The formation energy is relative to bcc Nb, bcc Mo and α-rhombohedral B."], "values": {"formation_energy_eV_per_atom": -0.68, "energy_above_hull_meV_per_atom": 14, "cohesive_energy_eV_per_atom": 6.79, "band_gap_eV": 0.0, "states_at_fermi_level_per_eV_per_atom": 0.43, "unenhanced_sommerfeld_coefficient_mJ_per_K2_per_mol_of_atoms": 1.02, "density_g_per_cm3": 8.05, "volume_Å3_per_atom": 10.85, "magnetic_order": "none", "dimensions_of_bonding": 3, "is_polar": true, "nearest_neighbours_Å": {"B–B": 1.86, "Mo–B": 2.34, "Nb–B": 2.37}, "neighbours": {"Nb": "7 B at 2.37 to 2.52 Å, 6 Mo (2 at 2.85, 2 at 2.92 and 2 at 2.93 Å) and 4 Nb (2 at 3.13 and 2 at 3.24 Å)", "Mo": "7 B at 2.34 to 2.58 Å, 6 Nb (2 at 2.85, 2 at 2.92 and 2 at 2.93 Å) and 4 Mo (2 at 3.13 and 2 at 3.24 Å)", "B1": "2 B at 1.86 Å (115° apart), 4 Mo (2 at 2.34 and 2 at 2.38 Å) and 3 Nb (1 at 2.39, 1 at 2.41 and 1 at 2.52 Å)", "B2": "2 B at 1.86 Å (115° apart), 3 Mo (1 at 2.35, 1 at 2.36 and 1 at 2.58 Å) and 4 Nb (2 at 2.37 and 2 at 2.39 Å)"}, "lowest_mixture_of_other_formulas": [{"formula": "MoB", "space_group": "I4_1/amd", "share_of_atoms": 0.5, "formation_energy_eV_per_atom": -0.525, "structure_is_from": "the Materials Project"}, {"formula": "NbB", "space_group": "Cmcm", "share_of_atoms": 0.5, "formation_energy_eV_per_atom": -0.851, "structure_is_from": "the Materials Project"}], "energy_above_that_mixture_meV_per_atom": 8}, "structure": {"cell": {"a": 3.127, "b": 4.609, "c": 6.023}, "sites": [["Nb", "2a", 0, 0.1286, 0], ["Mo", "2b", 0.5, 0.3696, 0.3505], ["B", "2a", 0, 0.356, 0.6404], ["B", "2b", 0.5, 0.1569, 0.706]], "relaxed_in": "r²SCAN", "before_relaxation": {"source": "a calculated one from the Alexandria database", "space_group": "Pmc2_1", "cell": {"a": 3.132, "b": 4.642, "c": 6.064}, "sites": [["Nb", "2a", 0, 0.1289, 0], ["Mo", "2b", 0.5, 0.3688, 0.3515], ["B", "2a", 0, 0.3553, 0.6407], ["B", "2b", 0.5, 0.1589, 0.7057]]}}, "notes_on_the_results": {"notes": ["The crystal lies 14 meV per atom above another structure of this formula, one built by analogy with a form of NbWB₂, in space group Amm2. That structure has a formation energy of −0.694 eV per atom and 10.8 Å³ per atom, and is listed with 4 atoms in its primitive cell. On its own mesh of k-points, that structure's gap is zero in r²SCAN.", "No lower state came from starting with parallel or opposed spins."]}, "run_times": {"relaxation_and_ground_state": ["The learned potential PET-MAD, first guess at the structure, which DFT may not use (8 atoms): 14 s on 4 vCPUs (AMD EPYC).", "r²SCAN single point, 8 runs (8 atoms): from 8 s (96 k-points, spin-polarised) to 19 s (400 k-points, spin-polarised, light settings) on 4 vCPUs, summing to 1.7 min.", "r²SCAN single point, 4 runs (16 atoms, spin-polarised, light settings): from 9 s (192 k-points) to 15 s (200 k-points) on 16 vCPUs, summing to 45 s.", "r²SCAN relaxation, 2 runs (8 atoms): 16 s (1,008 k-points, 4 steps) and 19 s (420 k-points, 6 steps) on 16 vCPUs (Intel Xeon).", "r²SCAN single point with band energies (8 atoms, 540 k-points, bands at 420 k-points): 8 s on 16 vCPUs (AMD EPYC).", "Together these used 31 vCPU-minutes."]}}